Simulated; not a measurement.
{"formula": "Ca2Pt3GaSi4", "space_group": "P-4m2", "property": "Bader charges", "method": {"name": "r²SCAN, with Bader's analysis of the density", "program": "our DFT code", "known_error": "In our tests on over 100 crystals, our DFT code's and VASP's mean charges of an element differed by 0.01 e in the median, and by about 0.3 e at most, in perchlorates, where our DFT code's match a calculation with all the electrons."}, "notes": ["Sites are numbered by element in the order of the structure's list, and are given only where an element's atoms differ by 0.05 e or more.", "A Bader charge is not an oxidation state: in a salt it's usually smaller, and in an alloy it also counts how the atoms share the space.", "Our own script averages the atoms' charges, and gives any maximum of the density on a bond between two like atoms of a non-metal or metalloid to those atoms.", "Electrons between the atoms, as in an electride, count as an atom's unless the density has a maximum there.", "The values leave out spin–orbit coupling."], "structure": {"cell": {"a": 4.141, "c": 10.21}, "sites": [["Ca", "2g", 0, 0.5, 0.252], ["Pt", "1a", 0, 0, 0], ["Pt", "2g", 0, 0.5, 0.6239], ["Ga", "1b", 0.5, 0.5, 0], ["Si", "1c", 0.5, 0.5, 0.5], ["Si", "1d", 0, 0, 0.5], ["Si", "2g", 0, 0.5, 0.858]], "relaxed_in": "r²SCAN", "starting_structure": "a calculated one from the Alexandria database"}, "values": {"mean_charges_e": {"Ca": 1.42, "Pt": -1.88, "Ga": 0.21, "Si": 0.65}, "charges_of_unlike_sites_e": {"Pt1": -1.36, "Pt2": -2.14, "Si1": 1.11, "Si2": 1.08, "Si3": 0.21}, "mean_basin_volumes_Å3": {"Ca": 12.9, "Pt": 25.9, "Ga": 15.7, "Si": 14.0}}, "ground_state": {"method": "r²SCAN", "program": "our DFT code", "energy_above_hull_meV_per_atom": 6, "magnetic_order": "none"}, "run_times": {"this_property": ["Our DFT code, r²SCAN single point with Bader charges (10 atoms, 486 k-points): 31 s on 4 vCPUs (AMD EPYC)."]}}